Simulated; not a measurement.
{"formula": "YIn2AlS6", "space_group": "C2/c", "property": "orbital make-up of the electronic states", "method": {"name": "r²SCAN+rVV10, with Löwdin's projections of the states", "program": "our DFT code", "known_error": "In our tests on 61 crystals, our DFT code and VASP agreed within 0.05 eV on a centre and 1 point on a share nine times in ten, but another choice of orbitals often changes a share by 10 to 60% of itself, and typically moves a centre by 0.1 eV, or by 0.3 for an early metal's d and 0.7 for a metal's p."}, "notes": ["Our DFT code projects the states on free atoms' orbitals, made orthogonal by Löwdin's method, and our own script averages over energy, so counts and shares are approximate.", "A shell's centre is the mean energy of the middle 80% of its filled states, over all its element's atoms, and its marks are the means around their 10% and 90% points. Its count includes its share of the bonds, so a formally empty shell has one too.", "Energies are from the valence-band top, and states are counted down to −17 eV. A shell may have gaps between its marks, so its centre is a mean and needn't be a level. Weight in a distant band can pull a mark far out, and the centre too.", "The shares of the highest filled and the lowest empty state are means over any states that are degenerate with them. Those within 0.3 eV can differ, since a flatter band nearby can outweigh that state.", "The rest of the states lies in shells that aren't named, such as most elements' outer s, or in no orbital, as between the atoms. Most metals' empty p shells aren't projected on, so their neighbours' counts and shares take in part of that weight.", "The d shell of Y is wide enough to take in part of the neighbours' states, so its weight in the filled states can be too high.", "These states are calculated without spin–orbit coupling, which would split In 5p.", "The remaining notes are on the crystal's structure and ground state.", "The gap in r²SCAN+rVV10 is typically 20 to 30% too narrow, by our tests."], "values": {"filled_shells": {"Y 4d": {"electrons_per_atom": 1.6, "centre_eV": null, "lower_mark_eV": null, "upper_mark_eV": -1.1}, "In 5s": {"electrons_per_atom": 0.9, "centre_eV": -6.01, "lower_mark_eV": -12.6, "upper_mark_eV": -3.4}, "In 5p": {"electrons_per_atom": 1.5, "centre_eV": null, "lower_mark_eV": null, "upper_mark_eV": -1.6}, "Al 3p": {"electrons_per_atom": 1.6, "centre_eV": null, "lower_mark_eV": null, "upper_mark_eV": -2.0}, "S 3p": {"electrons_per_atom": 4.7, "centre_eV": -2.11, "lower_mark_eV": -4.5, "upper_mark_eV": -0.5}}, "shares_within_0.3_eV_of_the_valence_band_top_percent": {"S 3p": 94, "Y 4d": 2, "In 5p": 1, "the rest": 3}, "shares_within_0.3_eV_of_the_conduction_band_bottom_percent": {"Y 4d": 28, "In 5s": 28, "S 3p": 23, "In 5p": 6, "Al 3p": 3, "the rest": 12}, "shares_of_the_highest_filled_state_percent": {"S 3p": 97, "Y 4d": 1, "the rest": 2}, "shares_of_the_lowest_empty_state_percent": {"Y 4d": 29, "In 5s": 24, "S 3p": 23, "In 5p": 7, "Al 3p": 3, "the rest": 13}}, "structure": {"cell": {"a": 11.855, "b": 13.135, "c": 6.74, "beta": 111.67}, "sites": [["Y", "4e", 0, 0.0985, 0.25], ["In", "8f", 0.1224, 0.4131, 0.1566], ["Al", "4e", 0, 0.8272, 0.25], ["S", "8f", 0.1215, 0.2287, 0.0741], ["S", "8f", 0.1192, 0.411, 0.526], ["S", "8f", 0.1295, 0.0659, 0.6726]], "relaxed_in": "r²SCAN+rVV10", "starting_structure": "a calculated one from the Alexandria database"}, "ground_state": {"method": "r²SCAN+rVV10", "program": "our DFT code", "energy_above_hull_meV_per_atom": 91, "magnetic_order": "none"}, "notes_on_the_results": {"notes": ["Part of Y 4d lies far down, among the s bands, which pull its lower mark down to −11.9 eV, and can pull its centre too, which comes out at −3.48 eV, so neither is given as a value.", "Part of In 5p lies far down, among the s bands, which pull its lower mark down to −12.4 eV, and can pull its centre too, which comes out at −5.67 eV, so neither is given as a value.", "Part of Al 3p lies far down, among the s bands, which pull its lower mark down to −12.3 eV, and can pull its centre too, which comes out at −6.32 eV, so neither is given as a value."]}, "run_times": {"this_property": ["Our DFT code, r²SCAN+rVV10 single point with density of states (20 atoms, 36 k-points, 441-point k-mesh for the density of states): 55 s on 16 vCPUs (AMD EPYC)."]}}